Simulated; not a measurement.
{"formula": "Sc0.75Mg0.25Ni2Sn", "space_group": "Fm-3m", "property": "random alloy", "of": {"alloy": "Sc1-xMgxNi2Sn", "x": 0.25}, "method": {"name": "r²SCAN on a special quasirandom cell of 64 atoms, at 0 K and without the entropy of mixing", "program": "The DFT code, and icet 4.0 for the arrangement", "known_error": "We have no test on such alloys, and in our tests on eight alloys of two metals, the mixing energy missed the measured or fitted one by 17 meV per atom on average, and by 48 in Cu–Au."}, "notes": ["Neither end member was found to have moments, and the cell was calculated without spin.", "The cell holds only 4 Mg atoms, so it is a rough stand-in for a random alloy.", "The distances are means over each shared site's 8 nearest atoms.", "r²SCAN puts grey tin, the reference for Sn, about 0.1 eV per atom too far below white tin, the metal (against the real difference in Mehl et al., arXiv:2010.07168). So a metal's formation energy can be about 0.1 eV too high for each Sn atom, as our fit to measured intermetallics also finds, with a wide scatter. That changes its energy above the hull only where elemental Sn is a competing phase."], "structure": {"cell": {"a": 6.19}, "sites": [[{"Sc": 0.75, "Mg": 0.25}, "4a", 0, 0, 0], ["Ni", "8c", 0.25, 0.25, 0.25], ["Sn", "4b", 0.5, 0.5, 0.5]], "relaxed_in": "r²SCAN", "starting_structure": "one between the relaxed ScNi2Sn and MgNi2Sn, both begun in the structure of ScNi2Sn, which is a measured one from the Crystallography Open Database"}, "values": {"mixing_energy_meV_per_atom": 5.5, "interaction_parameter_eV_per_shared_site": 0.118, "formation_energy_eV_per_atom": -0.453, "density_g_per_cm3": 7.73, "volume_Å3_per_atom": 14.82, "volume_above_vegards_law_percent": 0.2, "mean_nearest_neighbour_distances_Å": {"Sc–Ni": 2.68, "Mg–Ni": 2.68}}, "ground_state": {"method": "r²SCAN", "program": "dft", "energy_above_hull_meV_per_atom": 15}, "notes_on_the_results": {"notes": ["Among measured and predicted phases the hull is of Sc3Ni4Sn3 (P3m1), ScMgNi4 (F-43m), Ni3Sn2 (Pnma) and Mg2Ni3Sn2 (R3m), and lies 9 meV per atom below the end members in this structure, from which the mixing energy is taken.", "The mixing energy takes the end members on the cell's own k-points, and would be 5.2 meV per atom with them on their usual meshes. In our tests on small cells of metals, the k-points left errors of up to 4 meV per atom in the mixing energy.", "The structure is the supercell's average, in ScNi2Sn's symmetry, and the atoms lie up to 0.04 Å from its sites. A learned potential took the relaxation's first steps, and DFT finished it.", "The formation energy is relative to hcp Mg, hcp Sc (ferromagnetic in r²SCAN, unlike the real metal; the moments lower that metal by about 40 meV per Sc atom), ferromagnetic fcc Ni and grey Sn."]}, "run_times": {"this_property": ["r²SCAN single point, 10 runs: from 5 s (4 atoms, 5×5×5 k-mesh, spin-polarised) to 11 s (8 atoms, 256 k-points, spin-polarised, light settings) on 4 vCPUs (AMD EPYC), summing to 75 s.", "r²SCAN relaxation, 2 runs (4 atoms): 7 s (9×9×9 k-mesh, 5 steps) and 13 s (15×15×15 k-mesh, 4 steps) on 4 vCPUs (AMD EPYC).", "r²SCAN single point with band energies (4 atoms, 9×9×9 k-mesh, bands at 132 k-points): 6 s on 4 vCPUs (AMD EPYC).", "r²SCAN single point with density of states (4 atoms, 13×13×13 k-mesh): 6 s on 4 vCPUs (AMD EPYC).", "r²SCAN+SOC single point with density of states (4 atoms, 13×13×13 k-mesh): 11 s on 16 vCPUs (Intel Xeon).", "The learned potential PET-OMat, first guess at the structure, which DFT may not use (4 atoms): 7 s on 4 vCPUs (AMD EPYC).", "r²SCAN single point, 6 runs (4 atoms): from 3 s (6×6×6 k-mesh, spin-polarised) to 6 s (2,000 k-points) on 4 vCPUs (AMD EPYC), summing to 21 s.", "r²SCAN single point (64 atoms, 5×5×5 k-mesh): 3.1 min on 16 vCPUs (AMD EPYC).", "r²SCAN relaxation, 2 runs (4 atoms): 4 s (9×9×9 k-mesh, 5 steps) and 6 s (15×15×15 k-mesh, 4 steps) on 4 vCPUs (AMD EPYC).", "r²SCAN relaxation (64 atoms, 48 k-points, 4 steps): 4.4 min on 16 vCPUs (Intel Xeon).", "r²SCAN single point with band energies (4 atoms, 9×9×9 k-mesh, bands at 132 k-points): 4 s on 4 vCPUs (AMD EPYC).", "The learned potential PET-MAD, relaxations of the shaken end members, with the choice of their supercell (64 atoms): 29 s on 4 vCPUs (AMD EPYC).", "icet and the learned potential PET-MAD, search for a special quasirandom structure, and its relaxation to start DFT from (64 atoms): 21 s on 4 vCPUs (AMD EPYC).", "Together these used 2.3 vCPU-hours.", "Of these, the runs added for a random alloy's supercell (methods run: r²SCAN, a learned potential) used 2.2 vCPU-hours.", "A calculation may also rest on runs that weren't added for it.", "Its runs, timed or not, include those on its pure end members."]}}